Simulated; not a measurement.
{"formula": "SrNi2As2", "space_group": "I4/mmm", "property": "band gap", "method": {"name": "HSE06, without phonons or spin–orbit coupling", "program": "dft", "known_error": "In our tests HSE06 closed several narrow gaps, of up to 0.3 eV, and an optical one of 0.75 eV. A zero can also be false where the real crystal has a lower symmetry."}, "values": {"band_gap_eV": 0.0}, "measured": ["Measured: band gap 0 eV (a metal, no gap)."], "structure": {"cell": {"a": 4.083, "c": 10.945}, "sites": [["Sr", "2a", 0, 0, 0], ["Ni", "4d", 0, 0.5, 0.25], ["As", "4e", 0, 0, 0.3544]], "relaxed_in": "r²SCAN", "starting_structure": "a calculated one from the Materials Project"}, "ground_state": {"method": "r²SCAN", "program": "dft", "energy_above_hull_meV_per_atom": 0, "band_gap_eV": 0.0, "magnetic_order": "none"}, "run_times": {"this_property": ["HSE06 single point with band energies (5 atoms, 147 k-points, bands at 5 k-points): 62 s on 16 vCPUs (AMD EPYC)."]}}